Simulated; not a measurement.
{"formula": "Cs2TeBr6", "space_group": "Fm-3m", "property": "the gap in a hybrid made for molecules, with unscreened exchange at long range", "method": {"name": "a long-range corrected hybrid, starting from the crystal as relaxed in r²SCAN+rVV10", "program": "dft", "settings": {"hybrid": "LC-wPBE"}, "run_in": "LC-ωPBE", "as_run": ["The DFT code calculated the crystal as relaxed in r²SCAN+rVV10, with no atom moved, in LC-ωPBE, which has no exact exchange at short range and 100% at long range, on PBE."], "in_general": "CAM-B3LYP (Yanai et al., 2004) and LC-ωPBE (Vydrov and Scuseria, 2006) lack a crystal's screening. Spin–orbit coupling and zero-point motion are left out. Allowing for those, in our tests CAM-B3LYP's gaps were 1 to 3 eV too wide in semiconductors and main-group oxides, and LC-ωPBE's 4 to 5, reaching 5 and 7 with partly filled d shells. CAM-B3LYP was within about 1 eV in alkali halides and alkaline-earth fluorides. The DFT code gives the levels and the moments. Our own scripts find the band edges, taking levels between the k-mesh's points from a like hybrid of shorter range."}, "notes": ["The DFT code calculated the crystal as relaxed in r²SCAN+rVV10, with no atom moved, in LC-ωPBE, which has no exact exchange at short range and 100% at long range, on PBE."], "values": {"band_gap_by_LC-ωPBE_in_eV": 6.61}, "structure": {"cell": {"a": 10.866}, "sites": [["Cs", "8c", 0.25, 0.25, 0.25], ["Te", "4a", 0, 0, 0], ["Br", "24e", 0.2499, 0, 0]], "relaxed_in": "r²SCAN+rVV10", "starting_structure": "a measured one from the Crystallography Open Database"}, "notes_on_the_results": {"notes": ["Band gap (LC-ωPBE): 6.61 eV, indirect, from W to L. The least direct gap is 6.97 eV, at L. r²SCAN+rVV10's own gap is 2.10 eV, and its least direct gap is 2.38 eV."]}, "run_times": {"this_calculation": ["LC-ωPBE single point (9 atoms, 3×3×3 k-mesh): 15 s on 16 vCPUs (AMD EPYC).", "The DFT code, double-range-separated hybrid single point with band energies (9 atoms, 3×3×3 k-mesh, bands at 3 k-points): 21 s on 16 vCPUs (AMD EPYC).", "Together these used 9.6 vCPU-minutes."]}}